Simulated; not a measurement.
{"material": "amorphous SiO₂/largely crystalline HfO₂ with an oxide layer of 50% Ca and 50% La", "family": "dipole layers between amorphous silica and largely crystalline hafnia", "design": {"dopant": "Ca", "codopant": "La", "share": 50}, "added_cations_1e14_per_cm2": {"Ca": 3.63, "La": 3.63}, "method": "Learned potentials made this structure. NEP89 quenched the two films, and PET-MAD relaxed them, and then, with every mass set to 25 u, melted the middle of the stack at 5000 K, held it at 3200 K for 4.5 ps, cooled it to 1400 K in 9 ps and then to 100 K, and relaxed it. r²SCAN at 500 eV (PAW, Γ point, dipole correction) then relaxed it for up to 12 steps, towards 0.12 eV/Å. Atoms tagged 0 stayed where the potentials put them, and those tagged 2 moved as one body. The undoped stacks' and crystalline oxides' values were calculated beforehand in the DFT code, with the same PAW files. A threshold shift is the vacuum step of a blank, which is the same stack with a layer of HfO₂, less this stack's.", "check_against_measurements": "This method missed its check: for six elements, differences between mean shifts were 0.32 V off, where 0.25 was allowed and predicting no change gives 0.44. That supports a large change's direction, and not its size. The other quantities are unchecked. No measured shift was compared for Ca.", "limits": "There is no silicon channel, gate metal or fixed charge, and the layer was put at the interface by hand. The potentials have no explicit long-range electrostatics. PET-MAD's energies favour large dipoles more than r²SCAN's do, so it probably exaggerates differences between layers. The slab's free faces can set its gap. The melt's height is fixed by an assumed volume for each oxide, which the added thickness mostly repeats.", "note": "This is one small glass. Its step scatters from glass to glass by 0.6 to 1.2 V, depending on the layer, so only the mean of many is a prediction. A state's shares are as the DFT code divides it among the atoms, and another division would give other shares.", "zero_of_the_shifts": "The blank only adds HfO₂ to HfO₂, which should shift nothing, yet its vacuum step lies 0.26 ± 0.05 V from that of the stack with no layer, for an unknown cause. So the zero of these shifts is unsure by about that much, and those from the blank were mostly more negative than the measured ones.", "threshold_shift_of_all_cells_V": {"mean": -0.722, "standard_error": 0.076, "cells": 127, "mean_from_the_stack_with_no_layer": -0.454}, "r2SCAN": {"vacuum_step_hafnia_less_silica_eV": 1.181, "slab_gap_eV": 3.687, "highest_filled_state_shares": {"Si": 0.0, "O": 0.94, "Hf": 0.06, "La": 0.0, "Ca": 0.0}, "lowest_empty_state_shares": {"Si": 0.09, "O": 0.54, "Hf": 0.09, "La": 0.16, "Ca": 0.13}, "threshold_shift_V": -1.578, "largest_force_left_eV_per_angstrom": 0.091, "dopants": {"Ca": {"effective_coordination_number": 4.67, "oxygen_bond_angstrom": 2.312, "share_of_its_oxygens_on_Si": 0.56, "share_of_its_oxygens_on_Hf": 0.56}, "La": {"effective_coordination_number": 4.99, "oxygen_bond_angstrom": 2.397, "share_of_its_oxygens_on_Si": 0.5, "share_of_its_oxygens_on_Hf": 0.56}}, "Si_O_Si_bridges": 42, "oxygens_on_one_Si": 12, "O_O_bonds": 0}, "structure_from_the_learned_potentials": {"cell_angstrom": [10.5, 10.5, 30.0], "elements": "Si O O Si Si Si Si O O Si Si O Si O O O O O O Si O O Si O O O O Si O Si O Si O O O O O O Si O O O Si O Si O Si Si O Si O Si Si O O Si O O O O O O O Si O Si O O O O O O O O O O Hf O O O O O O Hf Hf O Hf Hf Hf Hf O Hf O O Hf Hf Hf O O O O O O Hf Hf O O O O O O O Hf O O Hf O O O O O Hf O Hf O O O O O O O Hf O Hf O Hf Hf O O O Hf O Hf Hf La Ca La O O La O Ca O Ca O O O Ca O O O La", "tags": "111001111100101010001101100110101000101010111000011100101001101101110101111211211211111112111211211121221121112122111221211122121221121121112211111111111111111111", "positions_angstrom": [[4.571, 0.74, 13.689], [4.96, 4.802, 10.526], [3.609, 10.487, 14.719], [3.596, 3.694, 6.594], [5.059, 10.08, 8.414], [8.366, 6.401, 14.493], [3.219, 5.422, 13.443], [0.896, 8.18, 11.088], [8.14, 3.52, 10.719], [2.157, 7.247, 11.508], [6.963, 6.134, 8.181], [6.933, 4.547, 8.472], [10.056, 9.099, 11.006], [4.485, 0.013, 5.203], [6.093, 3.854, 12.822], [4.47, 0.942, 7.717], [1.546, 1.716, 12.096], [0.477, 1.61, 7.86], [4.698, 9.013, 7.266], [1.615, 8.083, 7.052], [4.632, 5.987, 12.859], [10.278, 5.842, 9.314], [4.222, 6.594, 6.546], [0.327, 4.476, 11.526], [7.628, 7.759, 14.128], [10.227, 4.294, 7.203], [6.672, 10.283, 8.58], [4.682, 9.187, 11.275], [2.783, 4.184, 12.497], [5.058, 1.201, 6.2], [9.293, 5.75, 13.313], [3.952, 9.093, 5.802], [10.051, 10.23, 9.719], [4.401, 7.62, 5.266], [2.312, 8.982, 5.843], [0.42, 6.954, 6.98], [3.493, 8.134, 11.494], [8.428, 6.353, 7.478], [4.509, 3.463, 9.68], [5.656, 6.439, 7.289], [2.158, 6.03, 10.429], [4.059, 3.789, 8.141], [2.856, 2.624, 12.082], [3.453, 2.616, 10.571], [7.26, 3.265, 9.432], [4.502, 2.638, 5.75], [7.608, 0.792, 7.681], [0.862, 3.185, 7.678], [8.03, 2.126, 8.552], [7.239, 7.492, 10.902], [0.068, 5.927, 19.84], [0.926, 5.023, 10.118], [9.959, 5.845, 7.719], [2.048, 3.235, 6.577], [8.716, 8.165, 11.001], [10.395, 0.1, 8.114], [6.879, 7.209, 9.371], [1.39, 3.783, 9.104], [3.802, 5.15, 5.945], [4.391, 9.743, 9.802], [6.191, 8.614, 11.471], [8.996, 0.065, 7.252], [2.112, 6.625, 13.032], [5.689, 5.155, 11.956], [0.916, 9.347, 7.853], [10.289, 4.478, 13.142], [5.83, 2.538, 9.68], [10.058, 10.029, 12.292], [6.688, 1.162, 6.365], [0.805, 4.444, 14.367], [2.917, 7.122, 7.461], [7.272, 5.361, 15.151], [1.414, 3.556, 20.176], [10.432, 10.483, 17.411], [9.223, 9.743, 19.867], [6.773, 0.281, 24.797], [7.687, 3.14, 18.92], [0.687, 1.436, 14.991], [8.703, 6.058, 23.157], [2.81, 8.398, 18.565], [7.925, 1.086, 12.019], [9.967, 4.017, 22.415], [2.606, 0.489, 18.038], [7.383, 10.254, 19.012], [0.208, 4.135, 18.595], [5.164, 7.088, 18.648], [1.135, 9.911, 18.938], [5.751, 5.536, 19.908], [0.211, 2.369, 21.39], [5.301, 5.858, 23.666], [6.198, 4.438, 17.973], [5.726, 2.203, 21.71], [3.442, 7.703, 21.144], [3.614, 9.449, 23.625], [4.653, 8.72, 19.833], [10.379, 5.938, 21.916], [7.64, 7.636, 22.451], [6.606, 8.847, 20.361], [8.875, 4.367, 17.849], [4.367, 2.35, 17.127], [6.685, 4.859, 24.64], [1.659, 5.444, 17.844], [0.405, 7.559, 22.921], [5.533, 9.9, 23.606], [2.101, 6.716, 19.439], [6.11, 6.335, 21.774], [7.447, 2.724, 22.707], [6.976, 6.115, 11.691], [3.797, 10.451, 20.637], [6.643, 3.846, 20.523], [2.025, 2.521, 22.541], [9.164, 7.558, 21.21], [2.777, 0.593, 22.369], [6.099, 7.928, 23.777], [8.014, 2.509, 15.203], [9.284, 7.654, 19.245], [4.056, 2.56, 20.477], [6.419, 0.313, 21.989], [4.659, 4.145, 22.643], [6.328, 1.48, 19.672], [3.547, 6.589, 24.169], [2.985, 4.045, 21.499], [5.29, 10.027, 18.273], [9.918, 8.829, 16.251], [8.582, 9.315, 23.068], [9.926, 0.849, 22.512], [9.026, 10.272, 15.199], [8.938, 2.445, 24.746], [0.472, 2.76, 17.188], [1.874, 5.684, 22.134], [4.494, 1.335, 23.193], [9.549, 1.5, 16.194], [8.126, 8.688, 17.726], [8.215, 0.974, 23.627], [0.896, 8.321, 20.313], [10.248, 9.383, 21.815], [8.34, 4.1, 23.842], [9.435, 2.838, 19.89], [1.068, 0.617, 20.557], [3.67, 5.337, 20.002], [2.497, 7.717, 22.924], [1.492, 9.648, 22.673], [7.519, 2.526, 13.207], [4.274, 1.308, 18.852], [9.891, 1.895, 11.074], [1.223, 6.273, 15.701], [5.955, 3.457, 15.867], [7.689, 6.384, 19.256], [0.278, 7.933, 17.922], [2.22, 2.81, 15.752], [4.583, 10.393, 12.306], [3.289, 9.399, 16.574], [1.223, 8.639, 15.403], [1.342, 10.314, 13.71], [6.065, 1.151, 14.127], [3.335, 5.116, 15.015], [9.455, 3.095, 13.064], [7.814, 9.764, 13.345], [3.793, 2.135, 13.347], [9.383, 6.825, 15.758], [8.033, 1.403, 17.796], [6.92, 6.692, 17.114]]}, "structure_after_r2SCAN": {"cell_angstrom": [10.5, 10.5, 30.0], "elements": "Si O O Si Si Si Si O O Si Si O Si O O O O O O Si O O Si O O O O Si O Si O Si O O O O O O Si O O O Si O Si O Si Si O Si O Si Si O O Si O O O O O O O Si O Si O O O O O O O O O O Hf O O O O O O Hf Hf O Hf Hf Hf Hf O Hf O O Hf Hf Hf O O O O O O Hf Hf O O O O O O O Hf O O Hf O O O O O Hf O Hf O O O O O O O Hf O Hf O Hf Hf O O O Hf O Hf Hf La Ca La O O La O Ca O Ca O O O Ca O O O La", "tags": "111001111100101010001101100110101000101010111000011100101001101101110101111211211211111112111211211121221121112122111221211122121221121121112211111111111111111111", "positions_angstrom": [[4.472, 0.78, 13.635], [4.898, 4.875, 10.482], [3.532, 10.575, 14.707], [3.596, 3.694, 6.594], [5.059, 10.08, 8.414], [8.15, 6.578, 14.406], [3.094, 5.523, 13.43], [0.81, 8.196, 11.007], [8.066, 3.576, 10.738], [2.076, 7.289, 11.45], [6.963, 6.134, 8.181], [6.933, 4.547, 8.472], [10.004, 9.156, 11.001], [4.485, 0.013, 5.203], [5.958, 3.967, 12.796], [4.47, 0.942, 7.717], [1.493, 1.815, 12.112], [0.477, 1.61, 7.86], [4.698, 9.013, 7.266], [1.615, 8.083, 7.052], [4.502, 6.089, 12.827], [10.247, 5.837, 9.306], [4.222, 6.594, 6.546], [0.235, 4.546, 11.517], [7.453, 7.908, 13.894], [10.227, 4.294, 7.203], [6.672, 10.283, 8.58], [4.56, 9.236, 11.231], [2.686, 4.27, 12.496], [5.058, 1.201, 6.2], [9.065, 5.802, 13.274], [3.952, 9.093, 5.802], [10.027, 10.262, 9.7], [4.401, 7.62, 5.266], [2.312, 8.982, 5.843], [0.42, 6.954, 6.98], [3.44, 8.107, 11.348], [8.428, 6.353, 7.478], [4.478, 3.501, 9.693], [5.656, 6.439, 7.289], [2.111, 6.042, 10.405], [4.059, 3.789, 8.141], [2.809, 2.712, 12.106], [3.418, 2.681, 10.593], [7.234, 3.267, 9.431], [4.502, 2.638, 5.75], [7.608, 0.792, 7.681], [0.862, 3.185, 7.678], [8.03, 2.126, 8.552], [7.159, 7.588, 10.887], [-0.441, 6.308, 19.739], [0.89, 5.028, 10.119], [9.959, 5.845, 7.719], [2.048, 3.235, 6.577], [8.635, 8.268, 10.995], [10.395, 0.1, 8.114], [6.878, 7.237, 9.346], [1.39, 3.783, 9.104], [3.802, 5.15, 5.945], [4.306, 9.818, 9.762], [6.095, 8.73, 11.38], [8.996, 0.065, 7.252], [2.006, 6.734, 12.996], [5.568, 5.269, 11.93], [0.916, 9.347, 7.853], [10.125, 4.582, 13.115], [5.797, 2.566, 9.696], [10.052, 10.106, 12.266], [6.688, 1.162, 6.365], [0.66, 4.661, 14.322], [2.917, 7.122, 7.461], [6.995, 5.636, 15.086], [0.894, 3.952, 20.074], [10.027, 10.766, 17.363], [8.721, 10.126, 19.773], [6.248, 0.674, 24.685], [7.193, 3.487, 18.804], [0.472, 1.685, 15.046], [8.178, 6.45, 23.045], [2.352, 8.786, 18.533], [7.913, 1.172, 11.883], [9.442, 4.41, 22.304], [2.184, 0.909, 17.911], [6.926, 10.604, 18.878], [-0.317, 4.529, 18.5], [4.695, 7.482, 18.509], [0.757, 10.299, 18.889], [5.238, 5.9, 19.774], [-0.306, 2.768, 21.3], [4.775, 6.25, 23.555], [5.712, 4.833, 17.834], [5.207, 2.603, 21.623], [2.959, 8.063, 21.061], [3.088, 9.842, 23.513], [4.2, 9.063, 19.789], [9.85, 6.33, 21.822], [7.114, 8.028, 22.339], [6.154, 9.199, 20.286], [8.365, 4.718, 17.713], [4.063, 2.652, 17.034], [6.16, 5.252, 24.529], [1.19, 5.763, 17.736], [-0.12, 7.951, 22.809], [5.008, 10.293, 23.495], [1.571, 7.099, 19.337], [5.593, 6.712, 21.641], [6.922, 3.117, 22.595], [6.853, 6.221, 11.668], [3.297, 10.806, 20.508], [6.126, 4.216, 20.379], [1.5, 2.913, 22.43], [8.646, 7.939, 21.103], [2.252, 0.985, 22.258], [5.573, 8.321, 23.665], [7.74, 2.759, 15.049], [8.803, 8.03, 19.146], [3.551, 2.936, 20.362], [5.893, 0.706, 21.878], [4.134, 4.537, 22.532], [5.88, 1.831, 19.564], [3.021, 6.982, 24.057], [2.464, 4.442, 21.389], [4.836, 10.357, 18.193], [9.624, 9.09, 16.181], [8.056, 9.708, 22.956], [9.4, 1.242, 22.4], [8.791, 10.526, 15.074], [8.412, 2.837, 24.634], [-0.007, 3.088, 17.163], [1.348, 6.076, 22.022], [3.968, 1.728, 23.081], [9.23, 1.764, 16.128], [7.714, 9.021, 17.579], [7.69, 1.366, 23.516], [0.412, 8.713, 20.243], [9.719, 9.764, 21.728], [7.814, 4.493, 23.73], [8.913, 3.232, 19.794], [0.606, 1.035, 20.458], [3.157, 5.72, 19.879], [1.971, 8.109, 22.813], [0.966, 10.04, 22.561], [7.399, 2.623, 13.052], [3.869, 1.662, 18.78], [9.879, 1.944, 11.06], [0.981, 6.569, 15.593], [5.67, 3.747, 15.707], [7.216, 6.756, 19.134], [-0.119, 8.216, 17.885], [1.912, 3.1, 15.942], [4.316, 10.412, 12.262], [3.041, 9.709, 16.62], [0.967, 8.917, 15.412], [1.195, 10.566, 13.79], [6.019, 1.12, 13.894], [3.238, 5.233, 14.998], [9.366, 3.155, 13.038], [7.677, 9.918, 13.227], [3.764, 2.228, 13.341], [9.167, 7.084, 15.622], [7.582, 1.745, 17.66], [6.478, 7.01, 17.002]]}, "run_times": ["melt and quench of 2 cells with the learned potential PET-MAD, 64 runs (162 atoms): 2,109 to 5,651 s each on 4 vCPUs (AMD EPYC, Intel Xeon).", "r²SCAN relaxation, 128 runs (162 atoms): 99 to 1,797 s each on 16 vCPUs (AMD EPYC, Intel Xeon).", "HSE06 single point, 4 runs (162 atoms): 420 to 709 s each on 16 vCPUs (AMD EPYC)."]}